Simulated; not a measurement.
{"formula": "RbZn4(BO3)3", "space_group": "P2/c", "property": "point defect", "of": {"defect": "Dy on Zn's site", "site": ["Zn", "4g", 0.209, 0.3348, 0.5609]}, "method": {"name": "HSE06 supercell at one k-point, with the atoms held where r²SCAN left them after a search in PBEsol, and corrected for its size, with the 4f electrons of Dy held in the core, as many as Dy³⁺ has", "program": "VASP 6.6.1, with our DFT code for the band gap and the permittivities, and pydefect 0.10.1 for the correction", "known_error": "This sort of defect wasn't checked systematically, but donors' levels deeper than 0.1 eV were 0.3 eV from measured ones on average, and anion vacancies' 0.5 eV; any level at which the 4f shell of Dy gains or loses an electron is missing, and so is any charge that needs one."}, "notes": ["The 4f electrons of Dy are held in the core, so any band edge, level or trapping that they would bring is left out.", "This Dy has its usual valence at a charge of +1, so at −1 the last electrons may be trapped on the host's atoms beside it. Only the nearest neighbours are listed, so longer bonds may be left out.", "The remaining notes are on the crystal's structure and ground state.", "The gap in r²SCAN is typically 20 to 30% too narrow, by our tests."], "caution": "Some of these results are doubtful; see the notes after them.", "values": {"host_band_gap_eV": 4.76, "stable_charges": null, "transition_levels": [{"charges": "+1/-1", "above_valence_band_eV": null, "below_conduction_band_eV": null}]}, "structure": {"cell": {"a": 6.854, "b": 5, "c": 12.696, "beta": 92.46}, "sites": [["Rb", "2e", 0, 0.2289, 0.25], ["Zn", "4g", 0.209, 0.3348, 0.5609], ["Zn", "4g", 0.487, 0.1494, 0.1246], ["B", "2f", 0.5, 0.6538, 0.25], ["B", "4g", 0.1897, 0.1531, 0.9535], ["O", "2f", 0.5, 0.3773, 0.25], ["O", "4g", 0.0436, 0.2525, 0.8914], ["O", "4g", 0.2628, 0.1057, 0.4381], ["O", "4g", 0.2737, 0.2956, 0.0378], ["O", "4g", 0.4065, 0.2087, 0.669]], "relaxed_in": "r²SCAN", "starting_structure": "a measured one from the Crystallography Open Database"}, "ground_state": {"method": "r²SCAN", "program": "our DFT code", "energy_above_hull_meV_per_atom": 4, "magnetic_order": "none"}, "notes_on_the_results": {"notes": ["Charges from +1 to −1 were calculated, in a supercell of 68 atoms whose images lie 8.5 Å apart. There, at one mean-value k-point, away from Γ, VASP relaxed 13 defect structures with PBEsol, and then, with r²SCAN, the best at each charge that the defect held. A relaxation stops, often at its first step in the second functional, once it is predicted to gain under 4 meV more in the first or 8 meV in the second, and that gain is counted. One that runs out of steps may have up to 50 meV left. The size correction (after Kumagai and Oba) uses a static permittivity of 6.7 to 8.2 by axis. Of two sites it is on the one that is lowest at a charge of +1, by 0.30 eV in PBEsol. Its other charges were started only there, and on another site its levels may differ.", "VASP then ran HSE06 on two of the defect's structures and on the perfect cell, with the atoms held. Those are the states that were stable in r²SCAN or might become so, and the hybrid hasn't tested any other charge. The valence-band top is the perfect cell's highest level, moved by r²SCAN's step from its k-point to the true top, and the gap of 4.8 eV is HSE06's by our DFT code.", "As the Fermi level rises through the gap, the defect's charge seems to go from +1 to −1. (+1/−1) isn't settled: at a charge of 0, the search for a trapped electron found only one that has at most a quarter of its orbital on any one atom, and whose depth this method can't give. Such a carrier can still be a small polaron that one atom shares with its neighbours. By r²SCAN or r²SCAN+rVV10, with the self-interaction taken out, most that we examined had over two thirds of their orbital on seven atoms. Whatever that state's energy, the charges +1 and −1 cross 4.36 eV above the valence-band top and 0.41 eV below the conduction-band bottom, so the donor level is at least that deep. The charge of −1 may not be stable at all, since the state at a charge of 0 may lie lower.", "Counting from the valence-band top, the study from r²SCAN's energies, in the same gap, has (+1/−1) unsettled at 4.23 eV. Not all of that study's levels are settled.", "At a charge of +1, it has 5 O at 2.10 to 2.49 Å, where Zn had 4 O at 1.90 to 1.99 Å. At a charge of −1, it has 6 O at 2.11 to 2.52 Å, where Zn had 4 O at 1.90 to 1.99 Å, and one Zn atom has moved 1.1 Å off its site.", "HSE06 often makes so wide a gap too narrow, by a few tenths of an eV or, in the widest, by over 2 eV, so levels may lie further from one edge or both than is given, and one just inside the true gap may be missed."]}, "run_times": {"this_property": ["Our DFT code, r²SCAN single point (34 atoms, 24 k-points): 45 s on 4 vCPUs (Intel Xeon).", "Our DFT code, HSE06 single point with band energies (34 atoms, 18 k-points, bands at 1 k-point): 2.6 min on 16 vCPUs (Intel Xeon).", "Our DFT code, r²SCAN single point with band energies (34 atoms, 50 k-points, bands at 4 k-points): 18 s on 16 vCPUs (Intel Xeon).", "Our DFT code, r²SCAN DFPT Γ-point phonons, permittivity and Born charges with their ground state (34 atoms, 24 k-points, further k-points of its own for the field's response): 3.3 min on 16 vCPUs (Intel Xeon).", "pydefect, finite-size charge corrections, 22 runs: 2 to 5 s each on 4 vCPUs, summing to 57 s.", "Its runs, timed or not, include those on the perfect crystal, and the semilocal search for the defect's structures."]}}